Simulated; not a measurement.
{"formula": "BiMnSe2I", "space_group": "C2/m", "property": "lattice thermal conductivity", "of": {"temperature_K": 600}, "method": {"name": "the phonons' Boltzmann equation with three-phonon, four-phonon and isotope scattering but none by spins, and wave-like tunnelling between branches, on forces from r²SCAN+rVV10", "program": "The DFT code, phono3py 4.13 and FourPhonon 1.3, with our own scripts for the force constants", "known_error": "In our tests near 300 K, some in PBEsol, crystals that were too anharmonic for this method or had imaginary modes came out at 0.3 to 4 times the measured value."}, "notes": ["The crystal is taken as perfectly ordered, and any mixing of its elements on one kind of site, as in a solid solution, would usually lower the conductivity, and greatly if their masses differ widely.", "An element's sites are numbered in the order in which the structure lists them.", "Wavevectors q are in the reciprocal axes of the conventional cell.", "The vibrations are calculated without spin–orbit coupling, which can shift them with such heavy atoms.", "The remaining notes are on the crystal's structure and ground state.", "Without spin–orbit coupling, the gap in r²SCAN+rVV10 of a compound of Pb, Bi or Po can be far wider than the real one, as it is in PbTe and Bi₂Te₃.", "With spin–orbit coupling a gap in r²SCAN+rVV10 is usually too narrow, so it needn't be nearer the real one than the gap without.", "r²SCAN+rVV10 can choose the wrong magnetic order, or give one to a crystal that really has none."], "caution": "Some of these results are doubtful; see the notes after them.", "structure": {"cell": {"a": 13.342, "b": 4.101, "c": 10.008, "beta": 91.6}, "sites": [["Bi", "4i", 0.2887, 0, 0.1916], ["Mn", "2a", 0, 0, 0], ["Mn", "2c", 0, 0, 0.5], ["Se", "4i", 0.0702, 0, 0.756], ["Se", "4i", 0.3642, 0, 0.9423], ["I", "4i", 0.363, 0, 0.5702]], "relaxed_in": "r²SCAN+rVV10", "starting_structure": "a calculated one from the Materials Project"}, "values": {"conductivity_W_per_m_K": null}, "ground_state": {"method": "r²SCAN+rVV10", "program": "dft", "energy_above_hull_meV_per_atom": 4, "magnetic_order": "antiferromagnetic"}, "notes_on_the_results": {"notes": ["The conductivity isn't settled, since at 600 K the calculated widths of its phonons are on average 10.1% of their frequencies, and we trust this perturbation theory only up to 8%. Without four-phonon scattering, whose calculated rates are unsure once they are so high, the mean width would be 6.4%. The fitted force constants give no imaginary phonon.", "The solution itself came to 0.56 W/(m K), as a mean over directions. That and the figures below may be far off, and count as no values. In our tests, crystals that were too anharmonic mostly came out at 0.4 to 0.9 times their measured conductivities, but CuI at 4 times. The force constants were fitted to the forces in 70 randomly displaced supercells, with Born charges found by perturbation theory with PBEsol+U, on the crystal as relaxed in that, with a U of 3.9 eV on Mn.", "By direction, the solution came to 0.45 W/(m K) along a, 0.77 along b and 0.46 along c, and its principal values are 0.42, 0.50 and 0.77. The lowest lies 43° from a.", "The forces are those of the antiferromagnetic state that was calculated, at 0 K. Its spins then have less symmetry than the crystal, so the fit averages the force constants over their domains, and misses the harmonic forces by 0.7%. Heat that the spins carry is left out, and so is their scattering of phonons. That scattering would lower the lattice's part, above all where the spins are disordered. In our test at 300 K, MnF₂, MnO and MnTe, and NiO and Fe₂O₃ with a U, came out at 0.7 to 1.4 times their measured conductivities, but Cr₂O₃ at 3.4 times.", "The heat capacity is 1.50 MJ/(m³ K). In displacements as large as classical thermal motion's, the cubic forces are 27% of the harmonic ones. The strongest bonds set that figure, which says little of a loosely held atom. Over all the modes, most of which carry little heat, the phonons' widths are on average 10.1% of their frequencies, and would be 6.4% without four-phonon scattering. Four-phonon collisions make 19% of the scattering of those that carry the heat.", "Half of the heat is carried by phonons below 30 cm⁻¹, and nine tenths below 104, in a spectrum that reaches 213. Half is carried by free paths of over 5.4 nm, in modes that hold 1.1% of the heat capacity. Half is carried by phonons that are faster than 1.4 km/s, and half by those that live longer than 3.8 ps. These medians follow whichever modes still carry the heat, so more scattering can raise them.", "By frequency, in steps of 20 cm⁻¹ from zero, the shares of the heat are 31, 31, 15, 7, 4, 3 and 3%, with 5% above 140. By branch, counted from the lowest at each wavevector, the first 6 carry 24, 19, 19, 4, 3 and 4%, and the other 24 together 26%.", "These are the 8 modes with the largest shares of the heat on this mesh of 1,050 wavevectors, each with its number of equivalent wavevectors, its frequency, speed and lifetime, and their joint share: branch 3 at q = (0, 1/15, 0), ×2, 19 cm⁻¹, 3.4 km/s, 15 ps, 2.7%; branch 2 at q = (1/5, 1/15, 0), ×4, 13 cm⁻¹, 1.8 km/s, 33 ps, 2.6%; branch 3 at q = (0, 1/15, 1/7), ×4, 23 cm⁻¹, 3.1 km/s, 10 ps, 2.6%; branch 3 at q = (1/5, 0, 0), ×2, 15 cm⁻¹, 3.0 km/s, 20 ps, 2.5%; branch 1 at q = (1/5, 0, 0), ×2, 9 cm⁻¹, 2.0 km/s, 43 ps, 2.5%; branch 1 at q = (0, 0, 1/7), ×2, 8 cm⁻¹, 1.7 km/s, 56 ps, 2.2%; branch 1 at q = (1/5, 1/15, 0), ×4, 12 cm⁻¹, 1.7 km/s, 23 ps, 1.8%; branch 2 at q = (0, 0, 1/7), ×2, 8 cm⁻¹, 1.9 km/s, 36 ps, 1.6%. The modes nearest Γ also stand for the longer waves that the mesh misses, so their shares, and those of the lowest frequencies, depend on the mesh. The four-phonon rates are sampled at random, so the lifetime and share of a mode that is scattered mostly that way can be far off.", "It would be 18% higher without four-phonon scattering, the same with one isotope of each element, and the same by relaxation times. Tunnelling between modes gives 34% of it, or 0.19 W/(m K), which is left out of the shares of the heat above. Our own correction for the longest sound waves, which phono3py's mesh samples poorly, gives 8% of the conductivity. In grains of 100 nm, whose walls scatter every phonon, it is 0.51 W/(m K), or 91% as much. That includes 0.19 W/(m K) of tunnelling, which was calculated again with the walls' scattering added to the modes' widths. Of the heat in those grains, tunnelling aside, half is carried below 35 cm⁻¹ and nine tenths below 111, and the lowest three branches carry 57%. With tunnelling, the conductivity within such a grain is 0.40 W/(m K) along a, 0.71 along b and 0.41 along c. Tunnelling isn't calculated again for the mean values without four-phonon scattering and with one isotope of each element, but is held at 0.19 W/(m K).", "By the fitted force constants, the lowest optical mode at Γ is 35 cm⁻¹, moving the atoms mostly along b, with 90% of its kinetic energy on Bi and 10% on Se; and the lowest mode of the waves that double the cell, at q = (0, 0, 1/2), is 22 cm⁻¹, moving the atoms mostly along b, with 65% of its kinetic energy on Bi and 29% on Se (15% on Se1 and 14% on Se2). Under 40 cm⁻¹ the fit can be off by tens of cm⁻¹, and can hide a weak instability. A mode can be low because its atoms are heavy, so these shares needn't show which atom is held most loosely.", "At 600 K its phonons are strongly damped. Heat then also shifts their frequencies, which is left out, and can change the value by a third or more.", "A separate calculation of its harmonic spectrum, by frozen waves, found no imaginary mode at its own wavevectors.", "The remaining notes are on the crystal's structure and ground state.", "The ground state's band edges weren't searched for again with spin–orbit coupling, so its gap with that may be too wide."]}, "run_times": {"this_property": ["Drawing of randomly displaced supercells: 2 s on 4 vCPUs (Intel Xeon).", "r²SCAN+rVV10 single point, 74 runs (spin-polarised): from 28 s (60 atoms, 4 k-points) to 2.6 min (100 atoms, 2×2×2 k-mesh) on 16 vCPUs, summing to 82 min.", "PBEsol+U single point, 2 runs (20 atoms, spin-polarised): 9 s (24 k-points) and 25 s (72 k-points) on 16 vCPUs (AMD EPYC).", "PBEsol+U relaxation (20 atoms, 24 k-points, spin-polarised, 8 steps): 25 s on 16 vCPUs (AMD EPYC).", "PBEsol+U single point with band energies, 3 runs (20 atoms, 72 k-points, spin-polarised): from 42 s (bands at 45 k-points) to 73 s (bands at 106 k-points) on 16 vCPUs (AMD EPYC), summing to 2.9 min.", "PBEsol+U DFPT permittivity and Born charges with their ground state (20 atoms, 36 k-points, 120-point k-mesh for the density and further k-points of its own for the field's response, spin-polarised): 4.3 min on 32 vCPUs (AMD EPYC).", "phono3py and FourPhonon, phonon Boltzmann transport with three-phonon scattering and randomly sampled four-phonon processes, after a fit of force constants to given forces (10 atoms, 1,050 three-phonon q-points): 8.1 min on 16 vCPUs (AMD EPYC).", "Together these used 27 vCPU-hours."]}}